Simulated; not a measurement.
{"material": "A free film of monoclinic (P2₁/c) HfO2 with (111) faces, 5 layers of cations thick, at its crystal's own lattice, with 4 × (O replaced by NH) on each face of the cell", "series": ["A free film of monoclinic (P2₁/c) HfO2 with (111) faces, 5 layers of cations thick, at its crystal's own lattice, with both faces ended alike. What changes is the ending.", "A free film of HfO2 with faces that come from the fluorite cube's {111}, 5 layers of cations thick, at its crystal's own lattice, with 4 × (O replaced by NH) on each face of the cell. What changes is the phase and its face.", "A free film of monoclinic (P2₁/c) HfO2 with (111) faces, 5 layers of cations thick, at its crystal's own lattice, with n × (O replaced by NH) on each face of the cell. What changes is the number n.", "A free film of a compound in the phase monoclinic (P2₁/c) with (111) faces, 5 layers of cations thick, at its crystal's own lattice, with 4 × (O replaced by NH) on each face of the cell. What changes is the compound."], "method": "Plane-wave PAW DFT in VASP 6.6.1, with static nuclei and a 600 eV cutoff, on a neutral periodic film of Hf20O32N8H8 with 14 Å of vacuum and a dipole correction. It was cut from the crystal's r²SCAN+rVV10 structure (indexed on a cell of 5.087, 5.183 and 5.249 Å at 90.0°, 99.3° and 90.0°), with a face of 7.262 × 7.377 Å at 114.9°. Energies are on a 1×2 k-mesh that is shifted off Γ. Levels are on a 2×2 one with Γ, which can miss a band's edge, and so are HSE06's energies, as differences from r²SCAN+rVV10's. One-shot HSE06 is HSE06's energy and levels on r²SCAN+rVV10's orbitals, without self-consistency. There is no vibrational energy, substrate or electrode. The learned potential PET-MAD, with an electrostatic term of ours, relaxed 1687 arrangements of a face on 3 cuts of the crystal, with the inside held, and then 80 whole films. It also relaxed 3 starts made from the forms that like films take at another thickness or strain, in a smaller cell or in a like compound. With steps from PET-MAD, r²SCAN+rVV10 relaxed 4 structures, and this is the lowest that keeps the phase. The others ended +0.21, +0.22 and +0.31 eV from it. No larger cell was searched, and no other phase unless this film or a like one fell into it. Every atom was free, with no symmetry. The other functionals' values are single points on that structure and on its crystal's. By our own marks, a film keeps its phase if at most a twentieth of its middle layers' bonds break, as few are new, and as vectors they lie within 0.42 Å of the crystal's on average. A bond that moves by over 1.2 Å counts as broken.", "known_errors": ["We have no measured energy for this sort of ending.", "The crystals' ionisation energies in HSE06, one-shot or self-consistent, against 9 from photoemission on oxides and GaN: 7% off on average (our mark is 10%), and 3 are too large in size; the changes between them are 71% off (mark 50%), and 24 of 27 go the right way. This missed our marks.", "A search with twice the effort, from another seed, found a lower form, by over 0.02 J/m², in 3 of 34 films with an ending or moved ions that keep their phase. The largest gain was 0.09 J/m², or 8% of their mean surface energy.", "The records give the forms so found, but a film with no such start may have missed as much.", "With hydrogen on the faces, the levels depend on which of several nearly tied arrangements is lowest. In 33 of our first 94 watered films with several forms, those within 0.1 eV of each other differed by over 0.5 eV in the vacuum's step, and by up to 1.9 eV, or 30% of an ionisation energy.", "In PBEsol, Quantum ESPRESSO's energies for each area differ from VASP's by 1.1% on average, in 82 of our bare films.", "On average over the 348 of our bare HfO2 films that had both, one-shot HSE06 differs from self-consistent HSE06 by 0.3% in the energy for each area, +0.05 eV (+0.6%) in the ionisation energy and +0.13 eV (+2.5%) in the gap.", "Another code, our DFT code, with its own PAW files, puts the polar, antipolar and tetragonal crystals' r²SCAN+rVV10 energies over the monoclinic's within 2.1 meV per cation of VASP's, and within 3.5%."], "thickness_at_the_crystal's_density_nm": 1.41, "r²SCAN+rVV10_phase": "Of the 56 bonds that its middle has as cut, it has broken 0, and it has made 0 new. As vectors they lie 0.03 Å from the crystal's. The coordination there is 6.7. So it keeps its phase.", "energies": {"about": "The film's energy over that of its crystal and the gases, for the area of its two faces, so it's their mean. The cell takes up 8 NH3 and gives off 8 H2O, as free molecules at 0 K.", "surface_energy_J_per_m2": {"r²SCAN+rVV10": 3.136, "r²SCAN": 2.938, "PBEsol": 2.692, "LDA": 2.935, "one-shot HSE06": 2.684, "spread_as_percent_of_the_main_value": 14}, "the_compound's_usual_phase": "monoclinic (P2₁/c)", "the_film's_energy_over_that_phase's_crystal_and_the_gases_meV_per_cation": {"r²SCAN+rVV10": 951.2, "r²SCAN": 891.2, "PBEsol": 816.3, "LDA": 890.3, "one-shot HSE06": 814.0}, "coverage": "8.23 × (O replaced by NH) per nm²", "energy_of_the_change_from_the_bare_film_eV": {"for": "each (O replaced by NH)", "r²SCAN+rVV10": 1.066, "r²SCAN": 1.1, "PBEsol": 0.978, "LDA": 0.979, "one-shot HSE06": 1.011, "methods_agree_on_the_sign": "yes"}}, "r²SCAN+rVV10_stress": {"about": "The film's stress beyond its crystal's, as the mean of its two faces. It's positive where a face would shrink, and x is along the cell's first axis.", "surface_stress_N_per_m": {"xx": 3.27, "yy": 1.16, "xy": -1.24}}, "levels_eV": {"the_top's_vacuum_over_the_bottom's": {"r²SCAN+rVV10": -0.01, "r²SCAN": -0.01, "PBEsol": 0.0, "LDA": 0.0}, "about_the_edges": "Against the vacuum beside each face. The film's own edges are its last filled and first empty levels, wherever in the film they lie. The crystal's edges are those of the bulk, placed by the mean potential at the middle layers' cations, so they leave out surface states and confinement.", "the_film's_own_edges": {"r²SCAN+rVV10": {"top": {"ionisation_energy": 5.12, "electron_affinity": 1.13}, "bottom": {"ionisation_energy": 5.13, "electron_affinity": 1.13}, "gap": 3.99}, "one-shot HSE06": {"top": {"ionisation_energy": 5.7, "electron_affinity": 0.88}, "bottom": {"ionisation_energy": 5.7, "electron_affinity": 0.89}, "gap": 4.82}}, "the_crystal's_edges": {"r²SCAN+rVV10": {"top": {"ionisation_energy": 5.65, "electron_affinity": 1.09}, "bottom": {"ionisation_energy": 5.66, "electron_affinity": 1.1}, "gap": 4.56}, "one-shot HSE06": {"top": {"ionisation_energy": 6.39, "electron_affinity": 0.63}, "bottom": {"ionisation_energy": 6.39, "electron_affinity": 0.64}, "gap": 5.75}}, "change_in_the_crystal's_ionisation_energy_from_the_bare_film_as_the_faces'_mean": {"r²SCAN+rVV10": -1.71, "one-shot HSE06": -1.71, "methods_agree_on_the_sign": "yes"}}, "r²SCAN+rVV10_structure": {"about": "Coordinations are Hoppe's effective ones, with their weighted bond lengths. An anion's charge is Bader's, with its hydrogens'. A face's anions are those down to 1.2 Å under its outer layer of cations.", "space_group_within_0.05_A": "P-1", "its_cut_leaves_two_like_faces": true, "the_crystal": {"coordination": 6.8, "bond_A": 2.125, "bader_charge_e": 2.65, "anions": ["4 O on 3 cations at 2.08 Å, -1.30 e", "4 O on 4 cations at 2.19 Å, -1.35 e"]}, "layers_of_cations_from_the_top": {"coordination": [5.6, 6.8, 6.7, 6.8, 5.6], "bond_A": [2.135, 2.127, 2.124, 2.127, 2.135], "bader_charge_e": [2.54, 2.64, 2.65, 2.64, 2.54]}, "spacings_between_them_A": [2.771, 2.811, 2.811, 2.771], "their_changes_from_the_crystal's_percent": [-1.4, 0.0, 0.0, -1.4], "each_face's_anions_and_any_foreign_ones_inside": {"top": ["1 N on 4 cations at 2.13 Å, -1.70 e", "2 NH on 3 cations at 2.26 Å, -1.26 e", "1 NH2 on 2 cations at 2.31 Å, -0.66 e", "1 O on 2 cations at 1.99 Å, -1.28 e", "2 O on 3 cations at 2.12 Å, -1.32 e", "1 O on 4 cations at 2.21 Å, -1.34 e"], "bottom": ["1 N on 4 cations at 2.13 Å, -1.70 e", "2 NH on 3 cations at 2.26 Å, -1.26 e", "1 NH2 on 2 cations at 2.31 Å, -0.66 e", "1 O on 2 cations at 1.99 Å, -1.28 e", "2 O on 3 cations at 2.12 Å, -1.32 e", "1 O on 4 cations at 2.21 Å, -1.34 e"]}, "cell_A": [[7.262, 0.0, 0.0], [-3.105, 6.691, 0.0], [0.0, 0.0, 29.7]], "fractional_positions": {"H": "0.2326 0.2263 0.7640; 0.9884 0.3662 0.7578; 0.9242 0.8318 0.7509; 0.4708 0.3053 0.7507; 0.0924 0.8464 0.2493; 0.6391 0.3201 0.2492; 0.5750 0.7856 0.2423; 0.3306 0.9254 0.2360", "N": "0.3298 0.2633 0.7375; 0.9693 0.3529 0.7237; 0.9441 0.8538 0.7168; 0.1859 0.6842 0.6717; 0.3774 0.4675 0.3283; 0.6192 0.2980 0.2833; 0.5941 0.7990 0.2763; 0.2334 0.8883 0.2625", "O": "0.5300 0.9964 0.7177; 0.5704 0.5266 0.6711; 0.1232 0.1640 0.6575; 0.7856 0.2800 0.6485; 0.6932 0.9085 0.6344; 0.3563 0.0206 0.6251; 0.8964 0.6646 0.6185; 0.2972 0.4946 0.6108; 0.5412 0.3385 0.5770; 0.9377 0.1698 0.5700; 0.4844 0.8241 0.5639; 0.1455 0.9301 0.5543; 0.0486 0.5577 0.5411; 0.7136 0.6713 0.5319; 0.2642 0.3229 0.5230; 0.6607 0.1596 0.5175; 0.9026 0.9922 0.4825; 0.2991 0.8289 0.4770; 0.8497 0.4806 0.4681; 0.5146 0.5941 0.4590; 0.4178 0.2218 0.4457; 0.0789 0.3277 0.4361; 0.6255 0.9820 0.4300; 0.0221 0.8133 0.4230; 0.2661 0.6572 0.3892; 0.6670 0.4874 0.3815; 0.2070 0.1312 0.3749; 0.8700 0.2433 0.3657; 0.7777 0.8718 0.3516; 0.4401 0.9878 0.3425; 0.9929 0.6253 0.3289; 0.0333 0.1555 0.2824", "Hf": "0.8027 0.0595 0.6929; 0.2686 0.9819 0.6920; 0.2675 0.4469 0.6835; 0.8691 0.5503 0.6834; 0.6180 0.6457 0.6008; 0.1884 0.7199 0.5979; 0.6559 0.1221 0.5917; 0.2162 0.1895 0.5882; 0.9844 0.3036 0.5049; 0.5507 0.3795 0.5022; 0.0126 0.7723 0.4978; 0.5789 0.8482 0.4951; 0.3471 0.9624 0.4119; 0.9074 0.0297 0.4083; 0.3749 0.4319 0.4021; 0.9453 0.5061 0.3992; 0.6942 0.6015 0.3166; 0.2958 0.7049 0.3165; 0.2947 0.1700 0.3080; 0.7605 0.0923 0.3072"}}, "run_times": ["a crystal's r²SCAN+rVV10 relaxation in VASP, with steps from PET-MAD (12 atoms): 473 s on 16 vCPUs (AMD EPYC).", "a search of the faces with the learned potential PET-MAD, 7 runs (60 to 68 atoms): 140 to 1,264 s each on 16 vCPUs (AMD EPYC, Intel Xeon).", "a film's r²SCAN+rVV10 relaxation in VASP, with steps from PET-MAD, 5 runs (60 to 68 atoms): 728 to 1,022 s each on 16 vCPUs (AMD EPYC, Intel Xeon).", "relaxations with the learned potential PET-MAD, 4 runs (60 to 68 atoms): 34 to 54 s each on 8 vCPUs (AMD EPYC, Intel Xeon).", "a film's single points in VASP, in r²SCAN+rVV10, r²SCAN, PBEsol and the LDA, with Bader's charges by critic2, 2 runs (60 to 68 atoms): 888 to 1,489 s each on 16 vCPUs (AMD EPYC).", "a film's one-shot HSE06 single point in VASP, after one in r²SCAN+rVV10 (68 atoms): 1,409 s on 32 vCPUs (AMD EPYC).", "a crystal's single points in VASP, in r²SCAN+rVV10, r²SCAN, PBEsol and the LDA, with Bader's charges by critic2 (12 atoms): 330 s on 8 vCPUs (AMD EPYC).", "a crystal's one-shot HSE06 single point in VASP, after one in r²SCAN+rVV10, 2 runs (12 atoms): 135 to 345 s each on 8 vCPUs (AMD EPYC).", "a crystal's single points in VASP, in r²SCAN+rVV10, r²SCAN, PBEsol and the LDA, with Bader's charges by critic2 (12 atoms): 176 s on 16 vCPUs (AMD EPYC).", "a film's one-shot HSE06 single point in VASP, after one in r²SCAN+rVV10 (60 atoms): 1,817 s on 16 vCPUs (AMD EPYC).", "a molecule's r²SCAN+rVV10 relaxation in VASP, and its single points in the other functionals, 2 runs (3 to 4 atoms): 344 to 457 s each on 16 vCPUs (AMD EPYC, Intel Xeon)."]}